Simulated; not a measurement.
{"formula": "Sc2MnC2", "space_group": "C2/m", "property": "magnetic moments under pressure", "method": {"name": "r²SCAN, from cells of slightly less and more volume with the shape and atoms relaxed, at 0 K", "program": "dft", "known_error": "In our tests of r²SCAN on three strongly magnetic metals, the net moment's fall with pressure was within 12% of the measured one in two of them, but three times too small in YFe₂, and in 29 crystals whose d ln m/d ln V was 1 or more, another meta-GGA found no magnetic order in half, and typically differed by a factor of two in the rest."}, "notes": ["The remaining notes are on the crystal's structure and ground state.", "r²SCAN can give a metal moments that are too large, or that the real one lacks, and can choose the wrong order."], "structure": {"cell": {"a": 10.308, "b": 4.675, "c": 6.358, "beta": 117.08}, "sites": [["Sc", "4i", 0.0247, 0, 0.256], ["Sc", "4i", 0.3257, 0, 0.9017], ["Mn", "4i", 0.3631, 0, 0.3779], ["C", "4i", 0.1792, 0, 0.102], ["C", "4i", 0.4866, 0, 0.7207]], "relaxed_in": "r²SCAN", "starting_structure": "a calculated one from the Alexandria database"}, "values": {"log_moment_slope_with_log_volume": 1.45, "hydrostatic_bulk_modulus_GPa": 116}, "ground_state": {"method": "r²SCAN", "program": "dft", "energy_above_hull_meV_per_atom": 24, "magnetic_order": "antiferromagnetic"}, "notes_on_the_results": {"notes": ["With 2% less and more volume (steps of 0.02 in ln V), and the shape and atoms relaxed, in the same magnetic order, the pressure changes by +2.43 and −2.23 GPa, which is a bulk modulus of 116 GPa. Each 1% of volume changes a by 0.33%, b by 0.28% and c by 0.43%, and the angles too.", "The integral of the spin density's size, which is 0.74 μB per atom, changes by −2.89% when squeezed and by +2.90% when stretched, so d ln m/d ln V is 1.45."]}, "run_times": {"this_property": ["r²SCAN relaxation in a fixed cell, 7 runs (20 atoms, 324 k-points, spin-polarised): from 43 s (2 steps) to 64 s (4 steps) on 16 vCPUs (AMD EPYC), summing to 6.4 min."]}}